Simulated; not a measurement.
{"formula": "Sb4O5F2", "space_group": "P2_1/c", "property": "orbital make-up of the electronic states", "method": {"name": "r²SCAN+rVV10, with Löwdin's projections of the states", "program": "our DFT code", "known_error": "In our tests on 61 crystals, our DFT code and VASP agreed within 0.05 eV on a centre and 1 point on a share nine times in ten, but another choice of orbitals often changes a share by 10 to 60% of itself, and typically moves a centre by 0.1 eV, or by 0.3 for an early metal's d and 0.7 for a metal's p."}, "notes": ["Our DFT code projects the states on free atoms' orbitals, made orthogonal by Löwdin's method, and our own script averages over energy, so counts and shares are approximate.", "A shell's centre is the mean energy of the middle 80% of its filled states, over all its element's atoms, and its marks are the means around their 10% and 90% points. Its count includes its share of the bonds, so a formally empty shell has one too.", "What a shell has below the lowest energy that is counted, as in the 2s bands of N, O and F, is left out, so its count can be short.", "Energies are from the valence-band top, and states are counted down to −12 eV, or −17 for Sb 5s. A shell may have gaps between its marks, so its centre is a mean and needn't be a level. Weight in a distant band can pull a mark far out, and the centre too.", "The shares of the highest filled and the lowest empty state are means over any states that are degenerate with them. Those within 0.3 eV can differ, since a flatter band nearby can outweigh that state.", "The rest of the states lies in shells that aren't named, such as most elements' outer s, or in no orbital, as between the atoms.", "These states are calculated without spin–orbit coupling, which would split Sb 5p.", "The remaining notes are on the crystal's structure and ground state.", "The gap in r²SCAN+rVV10 is typically 20 to 30% too narrow, by our tests."], "structure": {"cell": {"a": 5.739, "b": 5.067, "c": 13.383, "beta": 95.21}, "sites": [["Sb", "4e", 0.1976, 0.2244, 0.5555], ["Sb", "4e", 0.2431, 0.5843, 0.7981], ["O", "2a", 0, 0, 0], ["O", "4e", 0.0706, 0.0157, 0.4164], ["O", "4e", 0.0987, 0.1795, 0.2051], ["F", "4e", 0.457, 0.212, 0.3616]], "relaxed_in": "r²SCAN+rVV10", "starting_structure": "a calculated one from the Materials Project"}, "values": {"filled_shells": {"Sb 5s": {"electrons_per_atom": 1.5, "centre_eV": -6.37, "lower_mark_eV": -10.2, "upper_mark_eV": -1.0}, "Sb 5p": {"electrons_per_atom": 1.5, "centre_eV": -4.03, "lower_mark_eV": -6.4, "upper_mark_eV": -1.1}, "O 2p": {"electrons_per_atom": 5.0, "centre_eV": -3.73, "lower_mark_eV": -7.8, "upper_mark_eV": -1.5}, "F 2p": {"electrons_per_atom": 5.6, "centre_eV": -3.94, "lower_mark_eV": -5.8, "upper_mark_eV": -2.4}}, "shares_within_0.3_eV_of_the_valence_band_top_percent": {"O 2p": 45, "Sb 5s": 28, "Sb 5p": 21, "F 2p": 4, "the rest": 2}, "shares_within_0.3_eV_of_the_conduction_band_bottom_percent": {"Sb 5p": 69, "O 2p": 11, "Sb 5s": 3, "F 2p": 2, "the rest": 15}, "shares_of_the_highest_filled_state_percent": {"O 2p": 46, "Sb 5s": 29, "Sb 5p": 20, "F 2p": 3, "the rest": 2}, "shares_of_the_lowest_empty_state_percent": {"Sb 5p": 71, "O 2p": 13, "Sb 5s": 3, "F 2p": 1, "the rest": 12}}, "ground_state": {"method": "r²SCAN+rVV10", "program": "our DFT code", "energy_above_hull_meV_per_atom": 45, "magnetic_order": "none"}, "notes_on_the_results": {"notes": ["The remaining notes are on the crystal's structure and ground state.", "Another structure of this formula, one from the Materials Project in space group Pnma, whose strongest bonds, judged by their lengths, form chains, lies 16 meV per atom below the crystal."]}, "run_times": {"this_property": ["Our DFT code, r²SCAN+rVV10 single point with density of states (22 atoms, 75 k-points, 550-point k-mesh for the density of states): 57 s on 16 vCPUs (AMD EPYC)."]}}